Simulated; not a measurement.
{"formula": "La4ZrAs5", "space_group": "I4", "property": "optical response and colour of a metal", "method": {"name": "r²SCAN+rVV10", "program": "dft", "known_error": "In our tests on 21 metals, its reflectance near 633 nm missed the measured one by 4 percentage points in the median, but by 19 to 28 in copper, TiN and AuAl₂, and in an earlier test by 38 in VN."}, "notes": ["The spectrum is that of independent particles, without local fields or spin–orbit coupling. The free electrons' damping isn't calculated, but taken as 0.1 eV. The transitions between bands are smeared by 0.1 eV, and their lifetimes, which would smooth peaks and dips, are left out.", "A reflectance is a flat surface's at normal incidence, and the colour is that of its mirror reflection in daylight. They and ε are means over polarisations. The film is free-standing and has that mean ε, and the sunlight is AM1.5G. The sphere is far smaller than the wavelength, and a value for a range is a mean over photon energy.", "r²SCAN+rVV10 misplaces the f levels of La, so the transitions from or to them are unreliable.", "The lowest plasmon is taken as the first energy at which ε₁ rises through zero with an ε₂ under 2, or under 5 if that zero is sharp. The strongest peak of energy loss can lie far higher."], "structure": {"cell": {"a": 9.491, "c": 6.039}, "sites": [["La", "8c", 0.0959, 0.2999, 0], ["Zr", "2a", 0, 0, 0.494], ["As", "2a", 0, 0, 0.0051], ["As", "8c", 0.0946, 0.2814, 0.4998]], "relaxed_in": "r²SCAN+rVV10", "starting_structure": "a calculated one from the Alexandria database"}, "values": {"unscreened_plasma_energy_of_free_electrons_eV": 2.79, "least_unscreened_plasma_energy_over_polarisations_eV": 2.73, "polarisation_of_plasmon_and_onset": "none, as they are those of the mean ε", "lowest_plasmon_eV": 0.85, "interband_onset_eV": null, "width_of_clear_window_above_plasmon_eV": 0.0, "reflectance_percent": {"450 nm": 37, "550 nm": 38, "633 nm": 38, "650 nm": 38}, "permittivity_at_633_nm": {"ε1": 9.6, "ε2": 11}, "interband_ε2": {"0.5 eV": 7.5, "0.75 eV": 2.4, "1 eV": 1.1, "1.25 eV": 4.0, "1.5 eV": 8.2, "2 eV": 11, "3 eV": 9.6, "5 eV": 8.2}, "colour_CIELAB": {"L*": 68, "a*": -1, "b*": 1, "C*": 2}, "sunlight_absorbed_by_an_opaque_piece_percent": 62, "daylight_through_a_10_nm_film_percent": 37, "width_of_hyperbolic_range_eV": 0.0, "absorption_of_a_small_sphere_in_water_um2_per_um3": {"400 to 700 nm": 12, "700 to 1350 nm": 3.5}, "mean_interband_ε2_from_800_to_2500_nm": 3.9}, "ground_state": {"method": "r²SCAN+rVV10", "program": "dft", "energy_above_hull_meV_per_atom": 56, "magnetic_order": "none"}, "notes_on_the_results": {"notes": ["The free electrons' plasma energy is 2.79 eV (2.7 across c and 2.9 along c). With the transitions between bands, the lowest plasmon lies at 0.85 eV, where the mean ε₁ rises through zero and ε₂, with the free electrons' part, is 2.8. With such a loss a zero counts only if its width is under a fifth of its energy, and this one's width is 0.14 eV, which depends on the assumed damping. By axis, the lowest plasmons are: 0.87 eV across c and 0.80 eV along c.", "Up to 8 eV, the mean ε₂ of the transitions between bands has a local peak of 11 at 2.3 eV. It is already over 1 at 0.3 eV, the lowest energy that is looked at, so no onset is given. It is over 1 at the plasmon, so no clear window, in which it would stay under 1, opens there.", "At 633 nm, depending on the polarisation, it reflects 36% across c and 41% along c, a contrast of 5 points.", "Between 0.5 and 5 eV, a small sphere of it in water absorbs with its most prominent peak at 0.79 eV, where its cross-section for each volume is 19 μm² per μm³ and ε is −3.4 + 4.0i for the polarisation that absorbs most. By 5 eV that cross-section has risen further, to 49. The sphere's plasmon needs ε₁ near −3.5 and a small ε₂.", "From 6.08 eV to 6.18 eV, ε₁ is negative for one polarisation and positive for another, and that is the widest of several such stretches. But to count as hyperbolic it has to be larger in size than ε₂ in both, and no such range is 0.05 eV wide. Within that stretch it comes nearest at 6.11 eV, where ε is 0.26 + 8.8i across c and −0.27 + 9.3i along c."]}, "run_times": {"this_property": ["r²SCAN+rVV10 single point with independent-particle optics (10 atoms, 256 k-points, 128-point k-mesh for the optics, 196 bands, k·p interpolation between the k-points): 56 s on 16 vCPUs (AMD EPYC)."]}}